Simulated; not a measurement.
{"step": "CF3CO* → CCF3* + O*", "face": "Rh(100)", "about": "Part of a network of reactions for the thermal atomic layer deposition of Rh on itself. The slab was cut from the crystal at rev-vdW-DF2's lattice (a = 3.811 Å), and is 7.6 Å thick, with its lowest 60% of atoms held. In rev-vdW-DF2 its surface energy is 14% above that of the lowest face that was tried, (111). In rev-vdW-DF2's tests of this slab with Cl, CO and an adatom, a finer k-mesh than the energies' moved an energy of adsorption by up to 0.01 eV (0.6%), a wider cell (where the site was the same) by 0.007 eV (0.4%), and more held layers by 0.02 eV (1.1%), where the percentages are of those energies' mean size.", "method": "Plane-wave PAW DFT in our DFT code. rev-vdW-DF2 made the structures and vibrations, from starts that learned potentials proposed, and r²SCAN+rVV10, optB88-vdW and RPBE are single points on those structures. optB88-vdW is close kin to rev-vdW-DF2, so their agreement shows little, and RPBE has no dispersion, so it binds large fragments too weakly. A star marks what is adsorbed. Each fragment is alone in its cell on a clean face, where a film that grows is crowded and rough. Energies are electronic, with no zero-point energy unless they say so. The slab is Rh80, with its lowest 48 atoms held, in a cell of 1.16 nm² by 25 Å, with a dipole correction. Its k-mesh is 2×2 shifted for structures and 3×3 for energies, which are extrapolated from a Gaussian smearing of 0.2 eV. Each energy had a search for lower electronic states. rev-vdW-DF2's also tested for a magnet, and the other methods have spin only where it found one. Wavenumbers are with the slab held still, so by the reduced mass the stretch of a bond to one of its atoms is too low, by up to about half where that atom is much the lighter. Reactants and products are each at their lowest found, and apart, from runs that aren't among those timed here. Atoms count as bonded within 1.22 times the sum of their covalent radii plus 0.1 Å, and hollows of different stacking aren't told apart.", "search": "The learned potential PET-MAD began 18 scans and 40 guesses with the bonds half made, and refined the lowest, which it also tried at 24 other places. Another learned potential climbed from 32 copies of the lowest tops. DFT tried 1 of the lowest paths, and a lower one may exist. Moves between sites and conformers are taken to be faster than the step. One calculator jumped between all these structures, which is the likely cause of any warning on its trajectory's energy.", "known_errors": ["Against 15 barriers of small molecules on Ru, Rh, Ir and NiAl, derived from measurements (three are those of functionals that match molecular beams, one of them RPBE), the mean absolute error was 0.41 eV (46% of the mean size) in rev-vdW-DF2, 0.50 (55%) in r²SCAN+rVV10, 0.35 (39%) in optB88-vdW and 0.16 (18%) in RPBE. On average rev-vdW-DF2 put the 7 from the gas 0.56 eV (77%) too low, the 5 splittings on the surface 0.29 eV (31%) too low and the 3 recombinations 0.28 eV (22%) too high. In rev-vdW-DF2, 29 differences between them of over 0.2 eV (0.87 on average) were 58% off, and 86% had the right sign. So rev-vdW-DF2 missed our pass mark (0.2 eV and 25%, with differences under 50% off and 85% right in sign). RPBE met it. Trends between faces are barely tested. No measured case had a halogen, a precursor or a large ligand, or was on Mo or a silicide.", "A random 162 steps were searched again on PET-MAD alone, about three times as hard and from another seed. In rev-vdW-DF2 its top was over 0.1 eV lower (about 14% of a typical barrier) in 24, and that much higher in 11. Only 10 of the lower ones were converged saddles that lead to the products, and those were at most 0.5 eV lower.", "As a test of the program alone, VASP made r²SCAN+rVV10 single points on the same structures for 1099 steps of smaller fragments without spin. Its barriers differed from our DFT code's by a mean 0.004 eV (0.6% of their mean size), and by at most 0.03."], "outcome": "The top is a saddle that was converged on DFT's forces, with a negative curvature along its mode. DFT relaxations from its two sides gave the structures before and after it. Those could stop at 0.05 eV/Å, so either may be a shelf and no true minimum.", "top_above_the_reactants_eV": {"rev-vdW-DF2": 1.03, "r²SCAN+rVV10": 1.11, "optB88-vdW": 1.01, "RPBE": 1.02, "range": "0.10 eV, 10% of their mean size (0.10 eV without RPBE)"}, "reaction_energy_eV": {"rev-vdW-DF2": -0.23, "r²SCAN+rVV10": -0.32, "optB88-vdW": -0.18, "RPBE": -0.13, "range": "0.19 eV, 88% of their mean size (0.14 eV without RPBE)", "signs": "agree"}, "rates": {"about": "By transition-state theory, at kT/h over the highest in free energy of the top and the two sides, with no tunnelling, diffusion or count of equivalent paths. Where two fragments meet, a constant is per site, and is to be multiplied by both coverages. The adsorbate's atoms vibrate harmonically on a rigid slab, with imaginary modes and those under 50 cm⁻¹ raised to that, which understates the entropy of what is loosely bound.", "°C": [200, 300, 400], "forward": {"rev-vdW-DF2_zero_point_change_to_the_top_eV": -0.05, "rev-vdW-DF2_prefactor_over_the_top_at_300_°C_per_s": "8.5e+12", "log10_rate_constant_per_s": {"rev-vdW-DF2": [2.4, 4.3, 5.6], "r²SCAN+rVV10": [1.6, 3.6, 5.0], "optB88-vdW": [2.6, 4.5, 5.8], "RPBE": [2.5, 4.4, 5.7], "range": [1.0, 0.9, 0.8], "range_without_RPBE": [1.0, 0.9, 0.8]}}, "backward": {"rev-vdW-DF2_zero_point_change_to_the_top_eV": 0.02, "rev-vdW-DF2_prefactor_over_the_top_at_300_°C_per_s": "2.6e+12", "log10_rate_constant_per_s": {"rev-vdW-DF2": [-1.3, 1.1, 2.8], "r²SCAN+rVV10": [-3.0, -0.3, 1.6], "optB88-vdW": [-0.4, 1.8, 3.4], "RPBE": [0.0, 2.2, 3.7], "range": [3.0, 2.5, 2.1], "range_without_RPBE": [2.6, 2.1, 1.8]}}}, "in_rev-vdW-DF2": {"apart": {"CF3CO*": "O to 2 Rh; C to 2 Rh", "CCF3*": "C to 4 Rh", "O*": "O to 4 Rh"}, "along_the_path": {"before": {"eV_against_the_top_on_the_structures_mesh": -0.98, "parting_O1–C2_Å": 1.36, "bonded": "O to 2 Rh; C to 2 Rh"}, "top": {"eV_against_the_top_on_the_structures_mesh": 0.0, "parting_O1–C2_Å": 2.08, "bonded": "O to 2 Rh; C to 2 Rh"}, "after": {"eV_against_the_top_on_the_structures_mesh": -1.1, "parting_O1–C2_Å": 4.25, "bonded": "O to 2 Rh; C to 4 Rh"}}, "at_the_top": {"bonds_to_the_slab_Å": {"O1–Rh(s)": [1.93, 1.93], "C2–Rh(s)": [1.91, 1.91]}, "own_bonds_Å": {"C2–C3": 1.51, "C3–F4": 1.35, "C3–F5": 1.36, "C3–F6": 1.35}, "bader_charge_e": -0.93, "bader_charges_e": {"O1": -0.7, "C2": -0.14, "C3": 1.77, "F4": -0.62, "F5": -0.62, "F6": -0.62}, "work_function_eV": {"clean": 5.37, "with_it": 5.82}, "d_band_centre_of_the_bonded_atoms_when_clean_eV": -1.69, "largest_move_of_a_slab_atom_Å": 0.13, "wavenumbers_cm-1": "334i 50 53 57 165 218 257 375 423 489 498 550 652 670 911 1040 1089 1179", "structure_Å": "O1 0.00 0.00 1.40; C2 -2.08 0.00 1.40; C3 -2.16 0.00 2.91; F4 -1.59 -1.09 3.47; F5 -3.47 0.00 3.27; F6 -1.59 1.09 3.46; Rh(s) 0.25 1.42 0.11; Rh(s) 0.25 -1.42 0.11; Rh(s) -2.45 1.36 0.11; Rh(s) -2.45 -1.36 0.11"}}, "run_times": ["a search for a fragment's poses with the learned potential PET-MAD (86 atoms): 682 s on 16 vCPUs (AMD EPYC).", "a search for a step's saddles with the learned potential PET-MAD (86 atoms): 1,539 s on 16 vCPUs (Intel Xeon).", "rev-vdW-DF2 search for a saddle and its ends in our DFT code, with the learned potential PET-MAD choosing the steps (86 atoms): 956 s on 16 vCPUs (Intel Xeon).", "rev-vdW-DF2 relaxation of a slab in our DFT code (80 atoms): 67 s on 16 vCPUs (Intel Xeon).", "rev-vdW-DF2 single point on a slab in our DFT code, with a search for lower electronic states, 3 runs (80 to 86 atoms): 36 to 509 s each on 16 vCPUs (AMD EPYC).", "r²SCAN+rVV10 single point on a slab in our DFT code, with a search for lower electronic states, 2 runs (80 to 86 atoms): 157 to 295 s each on 16 vCPUs (AMD EPYC).", "optB88-vdW single point on a slab in our DFT code, with a search for lower electronic states, 2 runs (80 to 86 atoms): 84 to 129 s each on 16 vCPUs (AMD EPYC, Intel Xeon).", "RPBE single point on a slab in our DFT code, with a search for lower electronic states, 2 runs (80 to 86 atoms): 126 to 153 s each on 16 vCPUs (Intel Xeon).", "searches for saddles and their ends with a learned potential, and not DFT (86 atoms): 29 s on one shared H100.", "rev-vdW-DF2 force constants of an adsorbate by finite differences in our DFT code (86 atoms): 695 s on 16 vCPUs (AMD EPYC)."]}